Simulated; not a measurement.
{"film": "amorphous HfAl₂O₅", "guest": "Ge", "charge": "+2", "method": "Plane-wave PAW DFT in our DFT code, at Γ, in fixed periodic cells with one added atom of the guest. Many starts were proposed by a learned potential, and r²SCAN found every structure here, with a cutoff of 330 eV, coarse grids and a held total spin. Energies are single points at those structures, with a free spin and the program's search for lower electronic states, in r²SCAN, r²SCAN+rVV10 and PBEsol at 570 eV, and in HSE06 and DD-PBE0 at 510 eV. (The cutoffs are smooth, and the program's warnings quote their upper ends, 10% higher.) Another method may prefer another site, spin or path than r²SCAN's. DD-PBE0 is PBE0 with 1/ε∞ of exact exchange, here 0.3. A full shell with a wide gap was tested for a magnetic state only in r²SCAN. There is no spin–orbit coupling, and no thermal or zero-point term. A cell's highest filled and lowest empty Kohn–Sham levels are given where they lie at the guest, shifted for its images, which can put them outside the gap.", "cells": "The film is modelled by 6 periodic cells, with no surface, which were chosen from 8 for a low energy and a wide gap. First the learned potential PET-MAD-S 1.6 quenched them from the melt at a median rate of about 70 K/ps, with springs to keep hot anions from pairing. r²SCAN, in an earlier build of our DFT code, then aged each by keeping whichever of over 100 local disturbances lowered it, and r²SCAN+rVV10 relaxed it to zero stress. This record uses 2 of them.", "check_against_measurements": "This film and charge haven't been checked. In the method's main check, which it missed, singly charged ions' barriers in SiO₂ and As₂Se₃ were about a quarter too low. Six looser comparisons were from 56% too low to 31% too high, and four disputed or doubtful measurements were missed by factors of 2 to 9.", "known_errors": "Cells' barriers scatter by a median 21% of their mean. A missed chain leaves a barrier too high, and a missed site too low. Searched twice as hard from another seed, 11 barriers under 2.8 eV moved by a mean of 7% (37% at worst). Higher ones are usually too high: 11 moved by a mean of 12% (39% at worst), mostly downwards. The RPA, at r²SCAN's structures, differed from 113 full shells' barriers by a mean of 4%, and VASP's r²SCAN from 14 barriers by 1%. In cells four times as large, 9 barriers at charge +1 moved by a mean of 1.4%, and 3 other saddles weren't found again. Real films have rarer and deeper traps, and other defects, than a few small cells do.", "film_alone": {"atoms_in_a_cell": {"Al": 28, "Hf": 14, "O": 70}, "density_g_per_cm3": 5.83, "r²SCAN_permittivity_at_Γ_as_a_median_of_three_cells": {"static": 13.56, "optical": 3.38}, "gap_at_Γ_eV": {"r²SCAN": 4.77, "r²SCAN+rVV10": 4.72, "PBEsol": 4.12, "HSE06": 5.89, "DD-PBE0": 7.15}}, "definitions": "A cell's barrier is the highest top on the lowest chain of hops found that takes the guest from its lowest site to a site at least 10 Å away, and counts from the lowest site. The search, in r²SCAN, pulled the guest from the low sites in many directions, ran elastic bands between some of them, converged the saddles that mattered, and relaxed to both sides of each. The other methods were run only at the first site and r²SCAN's one or two highest tops, so they can miss their own highest. It's that atom's own barrier, with no field and no other defect. The charge is the whole cell's, and the barrier has no correction for its images. The film's strain energy is that of its atoms as they stand, with the guest taken away, over the untouched film. Its lasting change compares the last site with the first, each emptied and relaxed. Two of the film's atoms count as bonded up to 0.33 Å over their covalent radii's sum, unless both are Si, Ge, B or P and they share two or more N, O or C neighbours. A bond is listed as broken or made only if their distance also changes by over 0.5 Å, and a metal's contacts with metals, Si or Ge aren't listed.", "this_charge's_mean_energy_over_the_stablest_at_mid-gap_eV": {"r²SCAN": 0.0, "HSE06": 0.52}, "mean_barrier_eV": {"r²SCAN": 2.8, "r²SCAN+rVV10": 2.81, "PBEsol": 2.55, "HSE06": 2.75, "DD-PBE0": 2.8}, "methods_spread_percent_of_r²SCAN's": 9, "methods_agree_on_the_cells'_order": true, "rates": {"about": "log₁₀ of the rate a second of such a move, from each method's mean barrier, with an assumed prefactor of 10¹³ a second, no field, and the film and the charge unchanged. An error of 0.2 eV is 1.5 powers of ten at 400 °C.", "100 °C": {"r²SCAN": -24.8, "r²SCAN+rVV10": -25.0, "PBEsol": -21.4, "HSE06": -24.1, "DD-PBE0": -24.8, "r²SCAN's_slowest_and_fastest_cells": [-28.2, -21.4]}, "400 °C": {"r²SCAN": -8.0, "r²SCAN+rVV10": -8.0, "PBEsol": -6.1, "HSE06": -7.6, "DD-PBE0": -8.0, "r²SCAN's_slowest_and_fastest_cells": [-9.8, -6.1]}}, "by_cell": {"cell 1": {"search": "5 paths that a learned potential proposed, 421 pulls and 16 bands met 201 sites and 58 converged saddles, in 18,264 force calls, of which the last 1,872 gained little or nothing.", "barrier_eV": {"r²SCAN": 2.54, "r²SCAN+rVV10": 2.55, "PBEsol": 2.34, "HSE06": 2.46, "DD-PBE0": 2.49}, "r²SCAN": {"lowest_site": {"film's_bonds_changed": {"broken": {"Al–O": 11, "Hf–O": 6}, "made": {"Al–O": 4, "Hf–O": 7}}, "neighbours_Å": "O 1.86, O 1.90, O 1.91, Hf 2.95", "guest's_Bader_charge_e": 1.32, "cell's_moment_μB": 0, "film's_strain_energy_eV": 2.2, "atoms_within_3.6_Å_of_the_guest_xyz": "O 1.80 -0.49 -0.11; O -0.05 0.94 -1.65; O -0.24 -1.50 -1.15; O 0.16 1.51 2.16; Al 1.40 -2.27 -0.78; Al -2.04 -1.76 -0.88; Hf -1.91 1.36 1.78; Al -1.82 1.58 -1.73; Al 0.35 -0.66 -2.91; O -2.61 -0.18 -1.53; O -1.90 -2.27 0.76; O 0.47 -1.82 2.43; Al 0.39 -0.08 3.05; O -2.23 2.20 -0.13; Al 0.73 2.76 -1.34; O -1.57 -0.39 2.79; O 2.36 2.04 -0.94; O 0.25 3.36 0.28; O 1.77 -1.71 -2.50; Al -1.23 -2.26 2.41; Hf 3.51 0.50 -0.42"}, "highest_top": {"distance_from_the_lowest_site_Å": 1.9, "film's_bonds_changed_since_then": {"broken": {"Al–O": 2}, "made": {"Al–O": 2}}, "neighbours_Å": "O 2.00, O 2.03, O 2.10, O 2.19, Al 2.89, Hf 2.92", "guest's_Bader_charge_e": 1.3, "cell's_moment_μB": 0, "highest_filled_level": {"over_the_film's_valence_edge_eV": -0.22, "share_on_the_guest": 0.26}, "lowest_empty_level": {"over_the_film's_valence_edge_eV": 3.69, "share_on_the_guest": 0.35}, "film's_strain_energy_eV": 4.4, "atoms_within_3.6_Å_of_the_guest_xyz": "O 0.67 0.17 1.87; O -1.12 -1.14 1.25; O -1.31 1.50 0.65; O 0.78 -2.04 0.16; Al -1.29 0.44 2.09; Al 0.56 -1.74 1.96; O 1.52 -0.76 -2.09; O -1.45 -0.79 -2.31; Al 0.03 -1.64 -2.38; Hf 2.21 1.01 -1.62; O 2.90 1.52 0.24; O 0.99 2.45 -2.20; Al -2.89 -1.61 1.30; Hf 1.93 1.81 2.38"}, "hops": [{"top_eV": 2.0, "neighbours_at_the_top_Å": "O 1.78, O 1.86, Al 2.59", "next_site_eV": 1.23, "neighbours_there_Å": "O 1.79, O 1.90, O 2.00, Hf 2.66", "guest_moves_Å": 2.2, "film's_largest_move_Å": 1.5, "lesser_sites_passed": 1}, {"top_eV": 2.54, "neighbours_at_the_top_Å": "O 2.00, O 2.03, O 2.10, O 2.19, Al 2.89, Hf 2.92", "next_site_eV": 0.76, "neighbours_there_Å": "O 1.89, O 2.09, O 2.40", "guest_moves_Å": 5.9, "film's_largest_move_Å": 1.9, "lesser_sites_passed": 3}, {"top_eV": 1.07, "neighbours_at_the_top_Å": "O 1.89, O 2.24, O 2.26, O 2.43", "next_site_eV": 0.76, "neighbours_there_Å": "O 1.93, O 1.96, O 2.12", "guest_moves_Å": 0.5, "film's_largest_move_Å": 1.1}, {"top_eV": 2.02, "neighbours_at_the_top_Å": "O 1.83, O 1.89, O 1.91, Al 2.51", "next_site_eV": 0.99, "neighbours_there_Å": "O 1.90, O 1.93, O 1.97", "guest_moves_Å": 1.4, "film's_largest_move_Å": 2.2, "lesser_sites_passed": 4}, {"top_eV": 2.39, "neighbours_at_the_top_Å": "O 1.80, O 2.06, O 2.21, O 2.31, Al 2.90", "next_site_eV": 0.56, "neighbours_there_Å": "O 1.85, O 1.86, O 2.07, Al 2.67", "guest_moves_Å": 2.5, "film's_largest_move_Å": 1.3}, {"top_eV": 2.14, "neighbours_at_the_top_Å": "O 1.74, O 1.96, O 2.36, O 2.46, Hf 2.90", "next_site_eV": 1.76, "neighbours_there_Å": "O 1.74, O 1.89, O 2.02, Hf 2.85", "guest_moves_Å": 1.7, "film's_largest_move_Å": 0.7}], "film's_bonds_changed_at_the_end": {"broken": {"Al–O": 10, "Hf–O": 8}, "made": {"Al–O": 14, "Hf–O": 8}}, "lasting_change_in_the_film_eV": 1.79}}, "cell 2": {"search": "22 paths that a learned potential proposed, 525 pulls and 18 bands met 257 sites and 109 converged saddles, in 25,683 force calls, of which the last 5,106 gained little or nothing. It had gone on from a lower site that was found after it first ended.", "barrier_eV": {"r²SCAN": 3.05, "r²SCAN+rVV10": 3.06, "PBEsol": 2.76, "HSE06": 3.04, "DD-PBE0": 3.12}, "r²SCAN": {"lowest_site": {"film's_bonds_changed": {"broken": {"Al–O": 10, "Hf–O": 10}, "made": {"Al–O": 14, "Hf–O": 8}}, "neighbours_Å": "O 1.83, O 1.84, O 1.85, Hf 2.73", "guest's_Bader_charge_e": 1.33, "cell's_moment_μB": 0, "highest_filled_level": {"over_the_film's_valence_edge_eV": 0.04, "share_on_the_guest": 0.32}, "film's_strain_energy_eV": 3.83, "atoms_within_3.6_Å_of_the_guest_xyz": "O 0.25 -1.82 0.09; O 1.05 0.96 1.16; O 1.06 0.77 -1.30; Hf -2.69 0.40 0.29; O -1.67 2.25 0.59; Hf 1.84 2.50 -0.05; O -2.28 -0.35 2.16; O -2.72 -1.61 0.05; Hf -1.47 -2.57 -1.26; Hf 1.15 -0.49 -2.97; O 0.08 -2.11 -2.52; O 2.60 -1.28 1.68; Al 1.04 1.45 2.87; Al -1.36 3.02 -0.93; Hf 1.30 -2.72 1.66; O -0.43 -2.23 2.67"}, "highest_top": {"distance_from_the_lowest_site_Å": 8.5, "film's_bonds_changed_since_then": {"broken": {"Al–O": 7, "Hf–O": 4}, "made": {"Al–O": 7, "Hf–O": 3}}, "neighbours_Å": "O 1.82, O 1.87, O 2.34, O 2.44, Al 2.58", "guest's_Bader_charge_e": 1.24, "cell's_moment_μB": 0, "highest_filled_level": {"over_the_film's_valence_edge_eV": 0.39, "share_on_the_guest": 0.27}, "lowest_empty_level": {"over_the_film's_valence_edge_eV": 3.46, "share_on_the_guest": 0.48}, "film's_strain_energy_eV": 5.5, "atoms_within_3.6_Å_of_the_guest_xyz": "O 1.38 1.15 -0.25; O 0.32 -0.54 -1.76; O -0.82 1.72 1.36; O -0.80 -2.29 -0.27; Al -1.81 0.18 1.83; Al 0.79 -2.44 -1.06; Al 0.85 2.60 0.75; Al 1.67 0.56 -2.34; O -0.76 -0.70 3.03; O -3.09 0.93 0.58; O 2.52 -1.82 -1.12; O -1.76 2.17 -1.88; O -0.33 3.36 -0.42; Hf -2.24 2.66 0.18; O 2.10 -1.90 2.05"}, "hops": [{"top_eV": 2.62, "neighbours_at_the_top_Å": "O 1.78, O 1.89, O 2.25, Hf 2.75", "next_site_eV": 0.55, "neighbours_there_Å": "O 1.81, O 1.84, O 1.87, Hf 2.72", "guest_moves_Å": 0.1, "film's_largest_move_Å": 1.0, "lesser_sites_passed": 2}, {"top_eV": 2.16, "neighbours_at_the_top_Å": "O 1.72, O 1.86, O 2.35, Hf 2.73, Hf 3.55", "next_site_eV": 1.7, "neighbours_there_Å": "O 1.78, O 1.83, O 1.90, Hf 2.74", "guest_moves_Å": 1.9, "film's_largest_move_Å": 0.7, "lesser_sites_passed": 1}, {"top_eV": 2.9, "neighbours_at_the_top_Å": "O 1.86, O 1.98, O 2.08, Hf 2.74", "next_site_eV": 0.55, "neighbours_there_Å": "O 1.82, O 1.83, O 2.02, O 2.45, Hf 2.71", "guest_moves_Å": 2.9, "film's_largest_move_Å": 2.4, "lesser_sites_passed": 1}, {"top_eV": 1.57, "neighbours_at_the_top_Å": "O 1.81, O 2.23, O 2.40, O 2.41", "next_site_eV": 0.97, "neighbours_there_Å": "O 1.91, O 1.91, O 2.08", "guest_moves_Å": 1.7, "film's_largest_move_Å": 0.8, "lesser_sites_passed": 1}, {"top_eV": 2.8, "neighbours_at_the_top_Å": "O 1.81, O 2.23", "next_site_eV": 1.79, "neighbours_there_Å": "O 1.82, O 1.84, O 2.12, Al 2.56", "guest_moves_Å": 3.4, "film's_largest_move_Å": 1.2, "lesser_sites_passed": 1}, {"top_eV": 3.05, "neighbours_at_the_top_Å": "O 1.82, O 1.87, O 2.34, O 2.44, Al 2.58", "next_site_eV": 1.68, "neighbours_there_Å": "O 1.87, O 1.93, O 1.94, Al 2.67", "guest_moves_Å": 2.7, "film's_largest_move_Å": 1.0, "lesser_sites_passed": 3}], "film's_bonds_changed_at_the_end": {"broken": {"Al–O": 8, "Hf–O": 4}, "made": {"Al–O": 5, "Hf–O": 4}}, "lasting_change_in_the_film_eV": -0.06}}}, "doubts": ["Some of these results are doubtful; see the notes after them."], "notes_on_the_results": {"doubts": ["In cell 1 the guest leaves the film damaged, so a lower way probably exists, which may be a collective one.", "The search in cell 1 was still finding lower chains or sites near its end."]}, "run_times": ["further relaxations at one charge, in r²SCAN at the searches' cutoff, in our DFT code, 2 runs (113 atoms): 62 to 84 s each on one H100.", "a stretch of the search for hops, in r²SCAN at the searches' cutoff, in our DFT code, 8 runs (113 atoms): 332 to 977 s each on one H100.", "searches for saddles and their ends with a learned potential, and not DFT, 6 runs (113 atoms): 568 to 669 s each on one shared H100.", "saddles from proposed paths, in r²SCAN at the searches' cutoff, in our DFT code, 3 runs (113 atoms): 95 to 259 s each on one H100.", "bands that could complete a lower chain, in r²SCAN at the searches' cutoff, in our DFT code, 5 runs (113 atoms): 36 to 70 s each on one H100.", "single points in r²SCAN, with the search for lower states, in our DFT code, 9 runs (112 to 113 atoms): 179 to 703 s each on 8 vCPUs (AMD EPYC 9755).", "single points in r²SCAN, then r²SCAN+rVV10, then PBEsol, with the search for lower states, in our DFT code, 6 runs (113 atoms): 123 to 251 s each on 8 vCPUs (AMD EPYC 9755).", "single points in HSE06, then DD-PBE0, with the search for lower states, in our DFT code, 6 runs (113 atoms): 17 to 30 s each on one H100.", "relaxations of the film with the guest taken out, in r²SCAN at the searches' cutoff, in our DFT code, 3 runs (112 atoms): 252 to 384 s each on 4 vCPUs (AMD EPYC 9755)."]}